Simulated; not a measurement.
{"formula": "HfSiO4", "space_group": "I4_1/amd", "property": "a dopant's or impurity's charge states, levels and formation energy", "of": {"defect": "W on Hf's site"}, "series": ["Guests on Hf's site in HfSiO4 (I4_1/amd)", "W on Hf's site in different crystals"], "results": {"r²SCAN": {"method": {"name": "r²SCAN supercell at one k-point, searched from several starting structures in PBEsol, corrected for its size, and set against HSE06's band edges, with the energies of the states that are stable or nearly so from a larger supercell of 252 atoms", "program": "VASP 6.6.1 for the supercells and the alignment of the band edges, and our DFT code for the host's permittivities, gap in HSE06 and competing phases, with our own scripts for the search, the relaxations and the size correction", "known_error": "As it's run here, against 33 measured levels of 4d and 5d metals on a site (21 in Si or Ge), this method was 0.18 eV off on average, or 14% of the gap (35% at worst), and mostly too high, where guessing mid-gap is 26% off. Any that it didn't find in the gap (5) count as at its edge. That passed our mark. The tests of the method as it's run here weren't blind: the calculation, and our rules for which values count, were refined after results on those cases had been seen, though nothing was fitted to them. Formation energies were checked only for 8 interstitial 3d metals in Si, and were 0.43 eV (16%) from measured ones on average, and mostly too low.", "formation_energies": "They are VASP's, all lowered by 0.56 eV, which is our DFT code's difference from it on single points at a charge of +1, each with its own elements. That is because VASP's PAW files here are lighter. At a charge of −4 the shifted energy still lies about 0.37 eV below our DFT code's. The codes' difference can change with the guest's valence and bonds, so at another charge most of that shift may not apply."}, "values": {"host_band_gap_in_HSE06_eV": 7.25, "stable_charges": [2, 1, 0, -1, -4], "further_charges_may_be_stable": true, "transition_levels": [{"charges": "+2/+1", "above_valence_band_eV": 2.66, "below_conduction_band_eV": 4.58}, {"charges": "+1/0", "above_valence_band_eV": 3.97, "below_conduction_band_eV": 3.28}, {"charges": "0/-1", "above_valence_band_eV": 5.33, "below_conduction_band_eV": 1.92}, {"charges": "-1/-4", "above_valence_band_eV": 6.45, "below_conduction_band_eV": 0.79}], "formation_energy_with_fermi_level_at_valence_band_top_eV": {"+2": -4.59, "+1": -1.93, "0": 2.04, "-1": 7.37, "-2": 13.98, "-3": 20.74, "-4": 26.72}, "formation_energy_with_fermi_level_in_mid_gap_eV": 1.7, "growth_for_these_energies": {"favours_the_defect": "most", "chemical_potentials_from_elements_at_0_K_eV": {"W": -0.04, "Hf": -5.38}, "in_equilibrium_with": ["solid WO₂ from the Materials Project", "solid SiO₂ from the Materials Project"]}, "unpaired_electrons": {"+2": 0, "+1": 1, "0": 2, "-1": 3, "-4": null}, "capture_of_a_carrier": {"charge_before": 0, "captures": "hole", "zero_phonon_line_eV": 3.97, "relaxation_energy_eV": 1.42, "mean_phonon_energy_meV": 68, "huang_rhys_factor": 21.0, "classical_barrier_to_nonradiative_capture_eV": 1.15, "emission_peak_if_radiative_eV": 2.55, "emission_width_at_300_K_eV": 0.78}}, "bader_charges": {"method": "Bader's partition of r²SCAN's density in our DFT code, on VASP's structures and spins, in units of e. They are usually much smaller than formal charges.", "by_the_cell's_charge": {"+2": {"guest": 3.22, "atom_that_it_replaces": 2.81, "nearest_neighbours": [{"element": "O", "count": 8, "mean_charge": -1.41, "in_the_perfect_crystal": -1.53}]}, "+1": {"guest": 2.92, "atom_that_it_replaces": 2.81, "nearest_neighbours": [{"element": "O", "count": 8, "mean_charge": -1.46, "in_the_perfect_crystal": -1.53}]}, "0": {"guest": 2.54, "atom_that_it_replaces": 2.81, "nearest_neighbours": [{"element": "O", "count": 7, "mean_charge": -1.49, "in_the_perfect_crystal": -1.53}]}, "−1": {"guest": 2.08, "atom_that_it_replaces": 2.81, "nearest_neighbours": [{"element": "O", "count": 6, "mean_charge": -1.52, "in_the_perfect_crystal": -1.53}]}, "−4": {"guest": 0.71, "atom_that_it_replaces": 2.81, "nearest_neighbours": [{"element": "Si", "count": 1, "mean_charge": 2.93, "in_the_perfect_crystal": 3.32}, {"element": "O", "count": 4, "mean_charge": -1.49, "in_the_perfect_crystal": -1.53}]}}}, "second_code": {"method": "Our DFT code repeated the stable states in r²SCAN as single points on VASP's structures and spins, with its own PAW files and its own energies of the elements. It then searched each for a lower electronic state, with the spin free and the atoms held. The structures, the band edges, any change in a larger supercell and any hydrogen-like estimate are taken from the first calculation, so those aren't checked.", "levels_above_valence_band": {"(+2/+1)": {"VASP_eV": 2.66, "dft_eV": 2.81, "difference_as_percent_of_the_gap": 2.1}, "(+1/0)": {"VASP_eV": 3.97, "dft_eV": 4.12, "difference_as_percent_of_the_gap": 2.1}, "(0/−1)": {"VASP_eV": 5.33, "dft_eV": 5.47, "difference_as_percent_of_the_gap": 1.9}, "(−1/−4)": {"VASP_eV": 6.45, "dft_eV": 6.48, "difference_as_percent_of_the_gap": 0.4}}, "formation_energy_from_the_elements_in_mid_gap": {"dft_eV": 7.04, "difference_as_percent": -7.3}, "search_by_charge": {"+2": "It found no state more than 0.05 eV lower.", "+1": "It found no state more than 0.05 eV lower.", "0": "It found no state more than 0.05 eV lower.", "−1": "It found no state more than 0.05 eV lower.", "−4": "It found no state more than 0.05 eV lower."}}, "g0w0": {"method": "Our DFT code ran G₀W₀ from r²SCAN, without spin–orbit coupling, on the host's own cell, with a k-mesh of 3×3×3, and on the defect's closed shells, with the supercell's 96 sites and one k-point. A closed shell's quasiparticle gives the level with the atoms held, and our own code corrects that for the cell's size, taking its charge as a point. VASP's energy of the relaxation that follows is added where an electron leaves, and subtracted where one arrives. A level that takes several electrons at once is the mean of its steps. These levels weren't converged in the cell's size or checked against measurements, and a d or f level can depend strongly on the functional from which G₀W₀ starts.", "host's_gap_eV": 8.12, "levels": {"(+2/+1)": {"r²SCAN's_level_as_percent_of_HSE06's_gap": 37, "G₀W₀'s_level_above_its_valence_band_eV": 2.93, "as_percent_of_its_gap": 36, "steps": [{"from_charge": 2, "to_charge": 1, "G₀W₀'s_level_with_the_atoms_held_eV": 3.8, "r²SCAN's_relaxation_energy_eV": 0.86, "change_in_a_larger_supercell_eV": -0.01}]}}}}, "HSE06": {"method": {"name": "HSE06 supercell at one k-point, with the atoms relaxed from where r²SCAN left them after a search in PBEsol, and also from where the other hybrid did, and corrected for its size, with r²SCAN's changes of energy in a larger supercell of 252 atoms", "program": "Our DFT code, after the semilocal runs in VASP 6.6.1, with our own scripts for the search, the relaxations and the size correction", "known_error": "As it's run here, against 33 measured levels of 4d and 5d metals on a site (21 in Si or Ge), this method was 0.12 eV off on average, or 10% of the gap (32% at worst), and mostly too high, where guessing mid-gap is 26% off. Any that it didn't find in the gap (6) count as at its edge. That passed our mark. The tests of the method as it's run here weren't blind: the calculation, and our rules for which values count, were refined after results on those cases had been seen, though nothing was fitted to them."}, "values": {"host_band_gap_eV": 7.25, "stable_charges": [2, 1, 0, -1, -4], "further_charges_may_be_stable": true, "transition_levels": [{"charges": "+2/+1", "above_valence_band_eV": 2.59, "below_conduction_band_eV": 4.65}, {"charges": "+1/0", "above_valence_band_eV": 4.03, "below_conduction_band_eV": 3.22}, {"charges": "0/-1", "above_valence_band_eV": 5.42, "below_conduction_band_eV": 1.82}, {"charges": "-1/-4", "above_valence_band_eV": 6.56, "below_conduction_band_eV": 0.68}], "capture_of_a_carrier": {"charge_before": 0, "captures": "hole", "zero_phonon_line_eV": 4.03, "relaxation_energy_eV": 1.49, "mean_phonon_energy_meV": 66, "huang_rhys_factor": 22.6, "classical_barrier_to_nonradiative_capture_eV": 1.07, "emission_peak_if_radiative_eV": 2.53, "emission_width_at_300_K_eV": 0.8}}}, "DD-RSH-CAM": {"method": {"name": "DD-RSH-CAM supercell at one k-point, with the atoms relaxed from where r²SCAN left them after a search in PBEsol, and also from where the other hybrid did, and corrected for its size, with r²SCAN's changes of energy in a larger supercell of 252 atoms", "program": "Our DFT code, after the semilocal runs in VASP 6.6.1, with our own scripts for the search, the relaxations and the size correction", "known_error": "As it's run here, against 31 measured levels of 4d and 5d metals on a site (21 in Si or Ge), this method was 0.17 eV off on average, or 13% of the gap (32% at worst), and mostly too high, where guessing mid-gap is 25% off. Any that it didn't find in the gap (6) count as at its edge. That passed our mark. It gave no value for 2 more. The tests of the method as it's run here weren't blind: the calculation, and our rules for which values count, were refined after results on those cases had been seen, though nothing was fitted to them."}, "values": {"host_band_gap_eV": 8.89, "stable_charges": [2, 1, 0, -1, -4], "further_charges_may_be_stable": true, "transition_levels": [{"charges": "+2/+1", "above_valence_band_eV": 3.28, "below_conduction_band_eV": 5.61}, {"charges": "+1/0", "above_valence_band_eV": 4.78, "below_conduction_band_eV": 4.11}, {"charges": "0/-1", "above_valence_band_eV": 6.23, "below_conduction_band_eV": 2.66}, {"charges": "-1/-4", "above_valence_band_eV": 7.83, "below_conduction_band_eV": 1.06}], "capture_of_a_carrier": {"charge_before": 0, "captures": "hole", "zero_phonon_line_eV": 4.78, "relaxation_energy_eV": 1.58, "mean_phonon_energy_meV": 63, "huang_rhys_factor": 25.1, "classical_barrier_to_nonradiative_capture_eV": 1.62, "emission_peak_if_radiative_eV": 3.2, "emission_width_at_300_K_eV": 0.81}}}}, "formation_energy_from_the_elements_in_mid_gap": {"about": "The guest comes from its element at 0 K, and any atom that it replaces returns to its own, so no compound limits their chemical potentials. The Fermi level is in the middle of HSE06's gap, and each method has its own lowest charge there. The elements have r²SCAN's structures and magnetic orders in each method, but for weak moments and moves worth under 0.05 eV, and any change that r²SCAN found in a larger supercell is added in each. Unless it's noted otherwise, the r²SCAN and rev-vdW-DF2 values are VASP's, shifted by our DFT code's difference from it on single points in r²SCAN. The HSE06 value comes from the same code and supercells as its levels, with no dispersion forces. The rev-vdW-DF2 value comes from single points in VASP on r²SCAN's structures and spins, at each charge within 0.5 eV of the lowest in r²SCAN. HSE06's and rev-vdW-DF2's formation energies haven't been checked against measurements. HSE06's value rests on elemental Hf and W, and a hybrid is poorly suited to a metal with partly filled d bands. The shift of VASP's values is 0.56 eV downwards.", "r²SCAN": {"program": "VASP, shifted towards our DFT code", "charge": 1, "energy_eV": 7.04}, "HSE06": {"program": "our DFT code", "charge": 1, "energy_eV": 7.04, "by_charge_with_fermi_level_at_valence_band_top_eV": {"+2": 0.83, "+1": 3.42, "0": 7.45, "−1": 12.87, "−4": 32.56}}, "rev-vdW-DF2": {"program": "VASP, shifted towards our DFT code", "charge": 1, "energy_eV": 6.67}, "agreement": {"on_the_sign": "they agree", "spread_eV": 0.37, "spread_as_percent_of_the_mean_size": 5}}, "explaining_quantities": {"about": "These are for the first supercell, and the charges that came out stable, except those whose energy is only an estimate. Each functional relaxes from the last one's structure, and stops once it's predicted to gain under 8 meV more (16 in r²SCAN, after its first step), so distances may be a few hundredths of an Å off its own minimum, or still the last one's. One k-point can split bonds that should be equal, by as much as 6% for a soft centre in a narrow gap, and so a splitting of that size doesn't show a real distortion. A guest's move off its site may be false too. Orbitals are Kohn–Sham ones at the supercell's one k-point, which misses the band edges, and count from that functional's own valence-band top with no correction for the cell's charge, so they aren't transition levels. The nearest atoms needn't all be bonded.", "host_band_edges_on_r²SCAN's_structure_with_the_mean_potentials_aligned": {"r²SCAN": {"valence_band_top_eV": 0.0, "conduction_band_bottom_eV": 5.95}, "HSE06": {"valence_band_top_eV": -0.82, "conduction_band_bottom_eV": 6.43}}, "host_static_permittivity_in_r²SCAN_principal_values": [11.6, 11.6, 11.6], "r²SCAN": {"moments_and_shares": "within VASP's atomic spheres", "nearest_atoms_of_the_replaced_atom_Å": {"O": [2.11, 2.11, 2.11, 2.11, 2.26, 2.26, 2.26, 2.26]}, "by_charge": {"+2": {"nearest_atoms_Å": {"O": [1.98, 1.99, 1.99, 1.99, 2.14, 2.14, 2.15, 2.15]}, "guest_off_its_site_Å": 0.01, "largest_move_of_a_host_atom_Å": 0.14, "the_cell's_moment_μB": 0, "highest_filled_orbital": {"eV": -0.06, "percent_on_the_guest": 0}, "lowest_empty_orbital": {"eV": 2.43, "percent_on_the_guest": 74}}, "+1": {"no_atom_moved_in_this_functional": true, "nearest_atoms_Å": {"O": [2.06, 2.07, 2.07, 2.06, 2.15, 2.15, 2.15, 2.15]}, "guest_off_its_site_Å": 0.0, "largest_move_of_a_host_atom_Å": 0.12, "the_cell's_moment_μB": 1, "moment_on_the_guest_μB": 0.86, "highest_filled_orbital": {"eV": 2.22, "percent_on_the_guest": 74}, "lowest_empty_orbital": {"eV": 4.03, "percent_on_the_guest": 83}}, "0": {"nearest_atoms_Å": {"O": [2.05, 2.1, 2.1, 2.13, 2.13, 2.16, 2.18, 2.75]}, "guest_off_its_site_Å": 0.18, "largest_move_of_a_host_atom_Å": 0.3, "the_cell's_moment_μB": 2, "moment_on_the_guest_μB": 1.74, "highest_filled_orbital": {"eV": 2.78, "percent_on_the_guest": 79}, "lowest_empty_orbital": {"eV": 5.02, "percent_on_the_guest": 72}}, "-1": {"nearest_atoms_Å": {"O": [2.11, 2.12, 2.14, 2.14, 2.18, 2.18, 2.76], "Si": [2.75]}, "guest_off_its_site_Å": 0.32, "largest_move_of_a_host_atom_Å": 0.23, "the_cell's_moment_μB": 3, "moment_on_the_guest_μB": 2.58, "highest_filled_orbital": {"eV": 3.99, "percent_on_the_guest": 80}, "lowest_empty_orbital": {"eV": 5.92, "percent_on_the_guest": 16}}, "-4": {"is_settled": false, "nearest_atoms_Å": {"O": [2.09, 2.1, 2.1, 2.1, 2.69, 3.05], "Si": [2.27], "Hf": [2.77]}, "guest_off_its_site_Å": 0.72, "largest_move_of_a_host_atom_Å": 1.51, "the_cell's_moment_μB": 0, "highest_filled_orbital": {"eV": 3.87, "percent_on_the_guest": 73}, "lowest_empty_orbital": {"eV": 4.84, "percent_on_the_guest": 75}}}}, "HSE06": {"moments_and_shares": "Hirshfeld's and Voronoi's, in our DFT code", "nearest_atoms_of_the_replaced_atom_Å": {"O": [2.12, 2.12, 2.12, 2.12, 2.26, 2.26, 2.26, 2.26]}, "by_charge": {"+2": {"nearest_atoms_Å": {"O": [1.97, 1.97, 1.97, 1.98, 2.13, 2.13, 2.13, 2.13]}, "guest_off_its_site_Å": 0.01, "largest_move_of_a_host_atom_Å": 0.16, "the_cell's_moment_μB": 0, "highest_filled_orbital": {"eV": -0.05, "percent_on_the_guest": 0}, "lowest_empty_orbital": {"eV": 3.8, "percent_on_the_guest": 58}}, "+1": {"nearest_atoms_Å": {"O": [2.06, 2.06, 2.06, 2.06, 2.13, 2.14, 2.13, 2.14]}, "guest_off_its_site_Å": 0.0, "largest_move_of_a_host_atom_Å": 0.13, "the_cell's_moment_μB": 1, "moment_on_the_guest_μB": 0.78, "highest_filled_orbital": {"eV": 2.35, "percent_on_the_guest": 58}, "lowest_empty_orbital": {"eV": 5.43, "percent_on_the_guest": 64}}, "0": {"nearest_atoms_Å": {"O": [2.04, 2.09, 2.09, 2.12, 2.12, 2.15, 2.18, 2.75]}, "guest_off_its_site_Å": 0.18, "largest_move_of_a_host_atom_Å": 0.3, "the_cell's_moment_μB": 2, "moment_on_the_guest_μB": 1.58, "highest_filled_orbital": {"eV": 3.01, "percent_on_the_guest": 62}, "lowest_empty_orbital": {"eV": 6.54, "percent_on_the_guest": 62}}, "-1": {"nearest_atoms_Å": {"O": [2.1, 2.1, 2.11, 2.11, 2.19, 2.19, 2.77], "Si": [2.72]}, "guest_off_its_site_Å": 0.34, "largest_move_of_a_host_atom_Å": 0.21, "the_cell's_moment_μB": 3, "moment_on_the_guest_μB": 2.37, "highest_filled_orbital": {"eV": 4.28, "percent_on_the_guest": 66}, "lowest_empty_orbital": {"eV": 7.22, "percent_on_the_guest": 5}}, "-4": {"nearest_atoms_Å": {"O": [2.09, 2.09, 2.09, 2.1, 2.68, 3.05], "Si": [2.28], "Hf": [2.77]}, "guest_off_its_site_Å": 0.71, "largest_move_of_a_host_atom_Å": 1.52, "the_cell's_moment_μB": 0, "highest_filled_orbital": {"eV": 4.31, "percent_on_the_guest": 54}, "lowest_empty_orbital": {"eV": 6.34, "percent_on_the_guest": 52}}}}, "DD-RSH-CAM": {"moments_and_shares": "Hirshfeld's and Voronoi's, in our DFT code", "nearest_atoms_of_the_replaced_atom_Å": {"O": [2.13, 2.13, 2.13, 2.13, 2.26, 2.26, 2.26, 2.26]}, "by_charge": {"+2": {"nearest_atoms_Å": {"O": [1.98, 1.98, 1.98, 1.98, 2.13, 2.13, 2.13, 2.13]}, "guest_off_its_site_Å": 0.01, "largest_move_of_a_host_atom_Å": 0.17, "the_cell's_moment_μB": 0, "highest_filled_orbital": {"eV": -0.05, "percent_on_the_guest": 0}, "lowest_empty_orbital": {"eV": 5.2, "percent_on_the_guest": 60}}, "+1": {"nearest_atoms_Å": {"O": [2.06, 2.06, 2.06, 2.06, 2.13, 2.13, 2.13, 2.13]}, "guest_off_its_site_Å": 0.0, "largest_move_of_a_host_atom_Å": 0.13, "the_cell's_moment_μB": 1, "moment_on_the_guest_μB": 0.81, "highest_filled_orbital": {"eV": 2.25, "percent_on_the_guest": 58}, "lowest_empty_orbital": {"eV": 7.12, "percent_on_the_guest": 64}}, "0": {"nearest_atoms_Å": {"O": [2.04, 2.1, 2.1, 2.11, 2.11, 2.16, 2.17, 2.75]}, "guest_off_its_site_Å": 0.19, "largest_move_of_a_host_atom_Å": 0.3, "the_cell's_moment_μB": 2, "moment_on_the_guest_μB": 1.62, "highest_filled_orbital": {"eV": 2.92, "percent_on_the_guest": 62}, "lowest_empty_orbital": {"eV": 8.29, "percent_on_the_guest": 60}}, "-1": {"nearest_atoms_Å": {"O": [2.1, 2.1, 2.11, 2.11, 2.21, 2.21, 2.77], "Si": [2.72]}, "guest_off_its_site_Å": 0.35, "largest_move_of_a_host_atom_Å": 0.22, "the_cell's_moment_μB": 3, "moment_on_the_guest_μB": 2.42, "highest_filled_orbital": {"eV": 4.28, "percent_on_the_guest": 68}, "lowest_empty_orbital": {"eV": 8.87, "percent_on_the_guest": 3}}, "-4": {"nearest_atoms_Å": {"O": [2.11, 2.12, 2.14, 2.19, 2.69, 3.03], "Si": [2.36], "Hf": [2.79]}, "guest_off_its_site_Å": 0.68, "largest_move_of_a_host_atom_Å": 1.45, "the_cell's_moment_μB": 2, "moment_on_the_guest_μB": 1.57, "highest_filled_orbital": {"eV": 5.0, "percent_on_the_guest": 48}, "lowest_empty_orbital": {"eV": 8.01, "percent_on_the_guest": 35}}}}}, "structure": {"host": {"relaxed_in": "r²SCAN", "relaxed_by": "our DFT code", "origin_choice": 2, "cell": {"a": 6.581, "c": 5.971}, "sites": [["Hf", "4a", 0, 0.75, 0.125], ["Si", "4b", 0, 0.25, 0.375], ["O", "16h", 0, 0.0654, 0.1948]], "starting_structure": "a measured one from the Crystallography Open Database"}, "defect_in_r²SCAN": {"supercell_vectors_Å": [[6.581, -6.581, 5.971], [6.581, 6.581, 5.971], [-6.581, -6.581, 5.971]], "the_16_nearest_atoms_from_the_guest_by_charge_Å": {"+2": [["O", 0.0, 1.94, 0.43], ["O", 1.94, 0.0, -0.45], ["O", 0.0, -1.94, 0.43], ["O", -1.94, 0.0, -0.45], ["O", 1.17, 0.0, 1.79], ["O", -1.17, 0.0, 1.79], ["O", 0.0, 1.16, -1.8], ["O", 0.0, -1.17, -1.8], ["Si", 0.0, 0.0, 2.96], ["Si", 0.0, 0.0, -2.97], ["Si", 0.0, 3.23, 1.49], ["Si", 0.0, -3.24, 1.49], ["Si", 3.24, 0.0, -1.5], ["Si", -3.24, 0.0, -1.51], ["Hf", 3.34, 0.0, 1.52], ["Hf", -3.34, 0.0, 1.52]], "+1": [["O", 0.0, 2.01, 0.44], ["O", 2.02, 0.0, -0.43], ["O", 0.0, -2.02, 0.42], ["O", -2.02, 0.0, -0.43], ["O", 0.0, 1.17, -1.8], ["O", 1.17, -0.01, 1.8], ["O", -1.17, -0.01, 1.8], ["O", 0.0, -1.17, -1.81], ["Si", 0.0, 0.0, 2.96], ["Si", 0.0, 0.0, -2.97], ["Si", 0.0, 3.26, 1.49], ["Si", 0.0, -3.27, 1.49], ["Si", 3.26, 0.0, -1.5], ["Si", -3.26, 0.0, -1.5], ["Hf", -3.31, 0.0, 1.49], ["Hf", 3.31, 0.0, 1.49]], "0": [["O", 0.0, 2.04, 0.26], ["O", 2.03, -0.11, -0.54], ["O", -2.03, -0.11, -0.54], ["O", 1.2, -0.11, 1.76], ["O", -1.2, -0.11, 1.76], ["O", 0.0, -2.15, 0.21], ["O", 0.0, 0.98, -1.95], ["O", 0.01, -1.51, -2.29], ["Si", 0.0, -0.1, 2.87], ["Si", 0.0, -0.16, -3.13], ["Si", 0.0, 3.23, 1.36], ["Hf", 3.31, -0.11, 1.34], ["Hf", 0.0, 3.17, -1.64], ["Hf", -3.31, -0.11, 1.35], ["Si", 0.0, -3.35, 1.32], ["Si", 3.24, -0.11, -1.63]], "-1": [["O", 0.0, 2.11, 0.08], ["O", 0.0, -2.11, 0.08], ["O", 1.27, 0.0, 1.72], ["O", -1.27, 0.0, 1.72], ["O", 2.06, 0.0, -0.72], ["O", -2.06, 0.0, -0.71], ["Si", 0.0, 0.0, 2.75], ["O", 0.0, 1.32, -2.42], ["O", -0.01, -1.33, -2.43], ["Si", 0.0, 0.0, -3.31], ["Hf", 3.3, 0.0, 1.16], ["Hf", -3.3, 0.0, 1.16], ["Si", 0.0, 3.31, 1.17], ["Si", 0.0, -3.31, 1.18], ["Si", 3.25, 0.0, -1.81], ["Hf", 0.0, 3.24, -1.83]], "-4, not settled": [["O", 0.0, 1.75, 1.14], ["O", 2.07, -0.21, 0.25], ["O", -2.08, -0.22, 0.25], ["O", 0.0, -1.62, -1.34], ["Si", -0.01, -0.03, -2.27], ["O", -0.01, -2.48, 1.05], ["Hf", 0.0, 2.64, -0.83], ["O", 1.31, -0.28, 2.74], ["O", -0.07, 1.61, -2.6], ["O", -1.32, -0.28, 2.74], ["Si", 3.27, -0.25, -0.84], ["Si", -3.27, -0.25, -0.84], ["Hf", 0.0, -3.54, -0.78], ["O", 2.07, 2.96, -0.42], ["O", -2.07, 2.96, -0.43], ["Si", 0.0, -0.29, 3.64]]}}}, "notes": {"on all the methods": ["Charges from +2 to −4 were calculated, in a supercell of 96 atoms whose images lie 11.1 Å apart. There, at one mean-value k-point, away from Γ, VASP relaxed 110 defect structures with PBEsol, and then, with r²SCAN, the best at each charge that the defect held. A relaxation stops, often at its first step in the second functional, once it is predicted to gain under 4 meV more in the first or 8 meV in the second (16 after its first step), and that gain is counted. One that runs out of steps may have up to 50 meV left. The size correction (after Kumagai and Oba) uses a static permittivity of 11.6. Of the structures in PBEsol, 60 began from random distortions, at charges of +2, +1, 0, −1, −2, −3 and −4, and three of these came to no usable end. Where PBEsol left other forms near the best there, the lowest few were relaxed in r²SCAN too. Last, nine in PBEsol began from the best structure of a nearby charge. That stage, with its finds carried to nearby charges, lowered the first supercell's own state by 0.07 eV at −1, 0.13 eV at −2 and 1.35 eV at −4.", "Only the nearest neighbours are listed, so longer bonds may be left out.", "Every value leaves out spin–orbit coupling, which in r²SCAN hardly changes the host's gap. It is strong in the 5d shell of W, so any level or spin that involves that shell is less sure.", "The host was relaxed with its symmetry kept. On a coarser k-mesh that both codes took, VASP's gap with the supercell's PAW files differs from our DFT code's in HSE06 by −0.108 eV (−1.5%), and in DD-RSH-CAM by −0.195 eV (−2.2%). The conduction-band bottom is set by our DFT code's gap, so depths below it from VASP's cells would change by as much against VASP's own.", "DD-RSH-CAM's share of exact exchange comes from the electronic permittivity in r²SCAN, and wasn't made self-consistent. Fitted to the screening in the random-phase approximation on r²SCAN's bands, its inverse range is 1.49 Å⁻¹.", "The search can still miss a lower structure. In 91 settled defects of a random sample, twelve further random starting structures at each charge that they held lowered the least energy at some Fermi level by over 0.1 eV in 11, in r²SCAN's first supercell. The median of those falls was 0.4 eV (17% of the gap), and the largest 1.9 eV. Counting unstable charges too, 27 of 424 states fell by over 0.1 eV. This record's values include no such further random structures.", "At a charge of −1 and −2, the stage with random starts replaced the search's earlier state, for a gain of under 0.5 eV. That earlier state didn't go on to any larger supercell or hybrid, where it could be the lower. ", "To scale any error here, 0.1 eV is 1.4% of this crystal's gap in HSE06. The tests and other runs of ours that the methods' notes cite mostly used earlier builds of the programs."], "on r²SCAN": ["Aligned by the mean electrostatic potential, HSE06's valence-band top lies 0.82 eV below r²SCAN's, and its conduction-band bottom 0.48 eV above r²SCAN's, whose gap is 5.95 eV with the supercell's settings. Unless it is said below, a deep level stays put while those edges move, so its depth changes by that edge's shift.", "With r²SCAN, VASP also relaxed the states that are stable or nearly so in a larger supercell, of 252 atoms whose images lie 14.5 Å apart, and corrected them likewise. That changed their energies by +0.01 eV at +2, 0.00 eV at +1, 0.00 eV at 0, +0.02 eV at −1, +0.01 eV at −2, −0.04 eV at −3 and +0.07 eV at −4. The results include those changes, while the structures and the relaxation that follows a capture are the first cell's. Any other charge takes the change of the nearest one that was repeated. Counting from the valence-band top, the first cell alone gave (+2/+1) at 2.67 eV; (+1/0) at 3.96 eV; (0/−1) at 5.31 eV; (−1/−4) at 6.44 eV.", "The level (−1/−4) takes more than one electron at once (negative U), and there the charge −2 lies 0.16 eV higher and −3 lies 0.46 eV higher.", "At a charge of +2, it has 8 O at 1.98 to 2.15 Å, where Hf had 8 O at 2.12 to 2.26 Å. At a charge of +1, with one unpaired electron and 87% of the atoms' spin on one W, it has 8 O at 2.06 to 2.15 Å, where Hf had 8 O at 2.12 to 2.26 Å. At a charge of 0, with two unpaired electrons and 91% of the atoms' spin on one W, it has 7 O at 2.05 to 2.18 Å, where Hf had 8 O at 2.12 to 2.26 Å (of which 1 O is now 2.75 Å away). At a charge of −1, with three unpaired electrons and 90% of the atoms' spin on one W, it has 6 O at 2.11 to 2.18 Å, where Hf had 8 O at 2.12 to 2.26 Å (of which 2 O are now 2.76 Å away), and lies 0.3 Å off the site. At a charge of −4, it has 4 O at 2.10 Å and 1 Si at 2.27 Å, where Hf had 8 O at 2.12 to 2.26 Å (of which 4 O are now 2.69 to 3.06 Å away), and lies 0.7 Å off the site, and one O atom has moved 1.5 Å away from the defect's site.", "At a charge of 0 the defect can capture a hole from the valence-band top, which frees 3.97 eV. The atoms then move, by 3.4 amu^½ Å in mass-weighted distance, and give 1.42 eV to phonons, so the emission peaks at 2.55 eV. Of that relaxation, 0.37 eV is the correction for the cell's size, mostly for the ions' polarisation beyond it. The motion and its forces are only those within the cell. By the forces that set off that motion, the phonons' mean energy is 68 meV, and so the Huang–Rhys factor is 21. That makes the band 0.73 eV wide at half its height in the cold, and 0.78 eV at 300 K. The two states' parabolas cross 1.1 eV up, which is the classical barrier to capture without light. Any error in HSE06's gap passes into these energies. Stiff modes rule the phonons' mean energy, so the Huang–Rhys factor is a lower bound. This isn't the light of a transition within W's own d or f shells, which wasn't calculated. The hole is taken from its band's edge, though by this method it first traps itself in this crystal, by 0.36 eV, which would lower the zero-phonon line by as much. In our tests of an earlier version of this method in GaN, emission peaks were 0.15 to 0.9 eV too low, or 4 to 26% of its gap.", "Where W has a partly filled d or f shell, its levels are less sure, since r²SCAN misplaces such a shell. The spin isn't settled, since in the first supercell, with two unpaired electrons the charge of −4 lies only about 0.04 eV higher than with none. The search stops at a charge of −4, though the defect may have room for more electrons. So a level may be missing, and the formation energy too high where the Fermi level is high.", "O₂ is taken as no richer than at 1000 K and 1 bar, and all else is at 0 K. With the Fermi level less than 2.29 eV above the valence-band top, or less than 0.56 eV below the conduction-band bottom, its energy is below zero, so it would form until it had pushed the Fermi level back.", "The size correction reaches 2.0 eV in the first supercell, so the energy at a charge of −4 is less sure. HSE06 often makes so wide a gap too narrow, by a few tenths of an eV or, in the widest, by over 2 eV, so levels may lie further from one edge or both than is given, and one just inside the true gap may be missed. The edges' error also passes into the formation energies of charged states, and of those with a shallow or localised carrier.", "The chemical potentials rest on energies at 0 K in r²SCAN, by our DFT code, of the elements, the host and any competing phases, each relaxed within its symmetry and searched for lower magnetic states in small cells. Those phases were picked from lists of known and predicted crystals by earlier calculations and learned potentials' estimates, so one may have been missed. Unmeasured cells that seem to be only the host with a little of the guest weren't counted.", "The formation energy depends only on the difference between the two chemical potentials, and other pairs may give the same."], "on HSE06": ["Our DFT code then relaxed the perfect cell and nine of the defect's structures in HSE06, on the same lattice. The perfect cell's atoms moved by up to 0.01 Å, which gained 0.07 eV, and the defect's structures were given the same moves beforehand. The valence-band top and the gap of 7.24 eV are HSE06's by our DFT code for the crystal's own cell, whose atoms were relaxed likewise, but on a k-mesh and with its symmetry kept. That hardly changed the gap.", "At each structure's end our DFT code searched for a lower electronic state, with the net spin free. The atoms were held in that search, so it can miss a state that is lower only once they have moved. For the states that count it found none more than 0.03 eV lower.", "At a charge of −4 the defect was also relaxed from the structure and spin that it has in DD-RSH-CAM, which gave no clearly lower state that it holds tightly.", "With r²SCAN, VASP also relaxed the states that are stable or nearly so in a larger supercell, of 252 atoms whose images lie 14.5 Å apart, and corrected them likewise. That changed their energies by +0.01 eV at +2, 0.00 eV at +1, 0.00 eV at 0, +0.02 eV at −1, +0.01 eV at −2, −0.04 eV at −3 and +0.07 eV at −4. HSE06 wasn't run in that cell, and its energies at those charges are given the same changes. Any other charge takes the change of the nearest one that was repeated.", "As the Fermi level rises through the gap, the defect's charge goes from +2 to +1, then 0, then −1, then −4. (+2/+1) lies 2.59 eV above the valence-band top and 4.65 eV below the conduction-band bottom. (+1/0) lies 4.03 eV above the valence-band top and 3.22 eV below the conduction-band bottom. (0/−1) lies 5.42 eV above the valence-band top and 1.82 eV below the conduction-band bottom. (−1/−4) lies 6.56 eV above the valence-band top and 0.68 eV below the conduction-band bottom. It takes more than one electron at once (negative U), and there the charge −2 lies 0.31 eV higher and −3 lies 0.72 eV higher.", "Counting from the valence-band top, the study from r²SCAN's energies, in the same gap, has (+2/+1) at 2.66 eV; (+1/0) at 3.97 eV; (0/−1) at 5.33 eV; (−1/−4) at 6.45 eV.", "At a charge of +2, it has 8 O at 1.97 to 2.13 Å, where Hf had 8 O at 2.12 to 2.26 Å. At a charge of +1, with one unpaired electron and 78% of the atoms' spin on one W, it has 8 O at 2.06 to 2.14 Å, where Hf had 8 O at 2.12 to 2.26 Å. At a charge of 0, with two unpaired electrons and 79% of the atoms' spin on one W, it has 7 O at 2.04 to 2.18 Å, where Hf had 8 O at 2.12 to 2.26 Å (of which 1 O is now 2.75 Å away). At a charge of −1, with three unpaired electrons and 79% of the atoms' spin on one W, it has 6 O at 2.10 to 2.19 Å, where Hf had 8 O at 2.12 to 2.26 Å (of which 2 O are now 2.77 Å away), and lies 0.3 Å off the site. At a charge of −4, it has 4 O at 2.09 Å and 1 Si at 2.28 Å, where Hf had 8 O at 2.12 to 2.26 Å (of which 4 O are now 2.68 to 3.08 Å away), and lies 0.7 Å off the site, and one O atom has moved 1.5 Å away from the defect's site.", "The defect's own relaxation in HSE06 gained 0.04 eV at +2, 0.02 eV at +1, 0.03 eV at 0, 0.03 eV at −1, 0.02 eV at −2, 0.03 eV at −3 and 0.03 eV at −4.", "At a charge of 0 the defect can capture a hole from the valence-band top, which frees 4.03 eV. The atoms then move, by 3.5 amu^½ Å in mass-weighted distance, and give 1.49 eV to phonons, so the emission peaks at 2.53 eV. Of that relaxation, 0.38 eV is the correction for the cell's size, mostly for the ions' polarisation beyond it. The motion and its forces are only those within the cell. By the forces that set off that motion, the phonons' mean energy is 66 meV, and so the Huang–Rhys factor is 23. That makes the band 0.74 eV wide at half its height in the cold, and 0.80 eV at 300 K. The two states' parabolas cross 1.1 eV up, which is the classical barrier to capture without light. Any error in HSE06's gap passes into these energies. Stiff modes rule the phonons' mean energy, so the Huang–Rhys factor is a lower bound. This isn't the light of a transition within W's own d or f shells, which wasn't calculated. This hybrid's light, as it's calculated here, wasn't checked against measurement.", "Where W has a partly filled d or f shell, its levels are less sure, since its starting structures and spins come from semilocal functionals, and a hybrid too can misplace such a shell. The search stops at a charge of −4, though the defect may have room for more electrons. So a level may be missing where the Fermi level is high.", "HSE06 often makes so wide a gap too narrow, by a few tenths of an eV or, in the widest, by over 2 eV, so levels may lie further from one edge or both than is given, and one just inside the true gap may be missed."], "on DD-RSH-CAM": ["Our DFT code then relaxed the perfect cell and nine of the defect's structures in DD-RSH-CAM, on the same lattice. The perfect cell's atoms moved by up to 0.01 Å, which gained 0.30 eV, and the defect's structures were given the same moves beforehand. The valence-band top and the gap of 8.89 eV are DD-RSH-CAM's by our DFT code for the crystal's own cell, whose atoms were relaxed likewise, but on a k-mesh and with its symmetry kept. That narrowed the gap by 0.03 eV. DD-RSH-CAM's share of exact exchange falls from 100% at short range to 27% at long range, which is the inverse of the crystal's electronic permittivity, and is half way between at 0.3 Å. Where a band edge is made of d levels whose shell isn't full, DD-RSH-CAM's gap can be far too wide: by 1 to 3 eV in the monoxides from MnO to NiO (Liu et al., 2020, J. Phys.: Condens. Matter 32, 015502). In our tests it is 0.7 eV too wide in TiO₂, whose shell is empty, and in LiCoO₂, whose cobalt has no moment, it is 6.5 eV where HSE06 gives 4.2.", "At each structure's end our DFT code searched for a lower electronic state, with the net spin free. The atoms were held in that search, so it can miss a state that is lower only once they have moved. For the states that count it found none more than 0.03 eV lower.", "At a charge of −4 the defect was also relaxed from the structure and spin that it has in HSE06, which gave no clearly lower state that it holds tightly.", "With r²SCAN, VASP also relaxed the states that are stable or nearly so in a larger supercell, of 252 atoms whose images lie 14.5 Å apart, and corrected them likewise. That changed their energies by +0.01 eV at +2, 0.00 eV at +1, 0.00 eV at 0, +0.02 eV at −1, +0.01 eV at −2, −0.04 eV at −3 and +0.07 eV at −4. DD-RSH-CAM wasn't run in that cell, and its energies at those charges are given the same changes. Any other charge takes the change of the nearest one that was repeated.", "As the Fermi level rises through the gap, the defect's charge goes from +2 to +1, then 0, then −1, then −4. (+2/+1) lies 3.28 eV above the valence-band top and 5.61 eV below the conduction-band bottom. (+1/0) lies 4.78 eV above the valence-band top and 4.11 eV below the conduction-band bottom. (0/−1) lies 6.23 eV above the valence-band top and 2.66 eV below the conduction-band bottom. (−1/−4) lies 7.83 eV above the valence-band top and 1.06 eV below the conduction-band bottom. It takes more than one electron at once (negative U), and there the charge −2 lies 0.42 eV higher and −3 lies 0.81 eV higher.", "Counting from the valence-band top, the study from r²SCAN's energies, in HSE06's gap of 7.2 eV, has (+2/+1) at 2.66 eV; (+1/0) at 3.97 eV; (0/−1) at 5.33 eV; (−1/−4) at 6.45 eV. That puts (+2/+1) 4.58 eV, (+1/0) 3.28 eV, (0/−1) 1.92 eV and (−1/−4) 0.79 eV below HSE06's conduction-band bottom.", "At a charge of +2, it has 8 O at 1.98 to 2.13 Å, where Hf had 8 O at 2.13 to 2.26 Å. At a charge of +1, with one unpaired electron and 81% of the atoms' spin on one W, it has 8 O at 2.06 to 2.13 Å, where Hf had 8 O at 2.13 to 2.26 Å. At a charge of 0, with two unpaired electrons and 81% of the atoms' spin on one W, it has 7 O at 2.04 to 2.17 Å, where Hf had 8 O at 2.13 to 2.26 Å (of which 1 O is now 2.75 Å away). At a charge of −1, with three unpaired electrons and 81% of the atoms' spin on one W, it has 6 O at 2.10 to 2.21 Å, where Hf had 8 O at 2.13 to 2.26 Å (of which 2 O are now 2.77 Å away), and lies 0.3 Å off the site. At a charge of −4, with two unpaired electrons and 78% of the atoms' spin on one W, it has 4 O at 2.11 to 2.19 Å and 1 Si at 2.36 Å, where Hf had 8 O at 2.13 to 2.26 Å (of which 4 O are now 2.69 to 3.03 Å away), and lies 0.7 Å off the site, and one O atom has moved 1.5 Å away from the defect's site.", "The defect's own relaxation in DD-RSH-CAM gained 0.06 eV at +2, 0.03 eV at +1, 0.02 eV at 0, 0.03 eV at −1, 0.04 eV at −2, 0.03 eV at −3 and 0.05 eV at −4.", "At a charge of 0 the defect can capture a hole from the valence-band top, which frees 4.78 eV. The atoms then move, by 3.5 amu^½ Å in mass-weighted distance, and give 1.58 eV to phonons, so the emission peaks at 3.20 eV. Of that relaxation, 0.39 eV is the correction for the cell's size, mostly for the ions' polarisation beyond it. The motion and its forces are only those within the cell. By the forces that set off that motion, the phonons' mean energy is 63 meV, and so the Huang–Rhys factor is 25. That makes the band 0.74 eV wide at half its height in the cold, and 0.81 eV at 300 K. The two states' parabolas cross 1.6 eV up, which is the classical barrier to capture without light. Any error in DD-RSH-CAM's gap passes into these energies. Stiff modes rule the phonons' mean energy, so the Huang–Rhys factor is a lower bound. This isn't the light of a transition within W's own d or f shells, which wasn't calculated. This hybrid's light, as it's calculated here, wasn't checked against measurement.", "Where W has a partly filled d or f shell, its levels are less sure, since its starting structures and spins come from semilocal functionals, and a hybrid too can misplace such a shell. The search stops at a charge of −4, though the defect may have room for more electrons. So a level may be missing where the Fermi level is high."]}, "run_times": ["HSE06 single point, with a search for lower states, in our DFT code, 2 runs (96 atoms): 658 to 2,972 s each on 8 vCPUs (AMD EPYC, Intel Xeon).", "HSE06 relaxation, with a search for lower states, in our DFT code, 10 runs (96 atoms): 410 to 4,583 s each on 8 vCPUs (AMD EPYC, Intel Xeon).", "HSE06 band edges of the host in our DFT code (12 atoms): 18 s on 16 vCPUs (AMD EPYC).", "HSE06 relaxation of the host's own cell in our DFT code (12 atoms): 39 s on 8 vCPUs (AMD EPYC).", "HSE06 band edges of the host in our DFT code (12 atoms): 88 s on 8 vCPUs (Intel Xeon).", "DD-RSH-CAM single point, with a search for lower states, in our DFT code, 2 runs (96 atoms): 839 to 5,480 s each on 8 vCPUs (AMD EPYC, Intel Xeon).", "DD-RSH-CAM relaxation, with a search for lower states, in our DFT code, 10 runs (96 atoms): 620 to 20,734 s each on 8 vCPUs (AMD EPYC, Intel Xeon).", "DD-RSH-CAM band edges of the host in our DFT code (12 atoms): 33 s on 16 vCPUs (AMD EPYC).", "DD-RSH-CAM relaxation of the host's own cell in our DFT code (12 atoms): 637 s on 8 vCPUs (Intel Xeon).", "DD-RSH-CAM band edges of the host in our DFT code (12 atoms): 148 s on 8 vCPUs (Intel Xeon).", "HSE06 single point of a reference in our DFT code, 2 runs (1 to 2 atoms): 19 to 61 s each on 8 vCPUs (AMD EPYC).", "r²SCAN single point, with a search for lower states, in our DFT code, 6 runs (96 atoms): 58 to 931 s each on 8 vCPUs (AMD EPYC, Intel Xeon).", "r²SCAN single point of a reference in our DFT code, 2 runs (1 to 2 atoms): 4 to 7 s each on 8 vCPUs (AMD EPYC).", "G₀W₀ of the host in our DFT code (12 atoms): 10 s on 16 vCPUs (AMD EPYC).", "G₀W₀ of a doped supercell in our DFT code (96 atoms): 268 s on 16 vCPUs (Intel Xeon)."]}